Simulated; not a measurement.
{"formula": "GaAl7N8", "space_group": "Cm", "property": "a dopant's or impurity's charge states, levels and formation energy", "of": {"defect": "La on Al's site", "site": ["Al", "2a", 0.5827, 0, 0.666]}, "series": ["Guests on Al's site in GaAl7N8 (Cm)", "La on Al's site in different crystals"], "results": {"r²SCAN": {"method": {"name": "r²SCAN supercell at one k-point, searched from several starting structures in PBEsol, corrected for its size, and set against HSE06's band edges, with the energies of the states that are stable or nearly so from a larger supercell of 128 atoms", "program": "VASP 6.6.1 for the supercells and the alignment of the band edges, and our DFT code for the host's permittivities, gap in HSE06 and competing phases, with our own scripts for the search, the relaxations and the size correction", "known_error": "As it's run here, against 16 measured levels of s and p elements on a site (12 in Si or Ge), this method was 0.09 eV off on average, or 7% of the gap (34% at worst), where guessing mid-gap is 31% off. That passed our mark. It gave no value for 2 more. The tests of the method as it's run here weren't blind: the calculation, and our rules for which values count, were refined after results on those cases had been seen, though nothing was fitted to them. Localised holes have come out as much as 0.8 eV too deep, which for Zn in Ga₂O₃ was 108% of the measured depth. Formation energies were checked only for 8 interstitial 3d metals in Si, and were 0.43 eV (16%) from measured ones on average, and mostly too low.", "formation_energies": "They are VASP's, all raised by 0.02 eV, which is our DFT code's difference from it on single points at a charge of 0, each with its own elements. That is because VASP's PAW files here are lighter."}, "values": {"host_band_gap_in_HSE06_eV": 5.23, "stable_charges": [1, 0], "transition_levels": [{"charges": "+1/0", "rests_on": "the carrier's orbital in the distorted cell without it, which avoids self-interaction", "above_valence_band_eV": 0.9, "below_conduction_band_eV": 4.33, "kind": "hole localised at the defect"}], "formation_energy_with_fermi_level_at_valence_band_top_eV": {"+1": 2.36, "0": 3.27, "-1": 8.98}, "formation_energy_with_fermi_level_in_mid_gap_eV": 3.27, "growth_for_these_energies": {"favours_the_defect": "most", "chemical_potentials_from_elements_at_0_K_eV": {"La": -2.21, "Al": -2.23}, "in_equilibrium_with": ["N₂ gas at 1000 K and 1 bar", "solid GaN from the Materials Project", "solid LaGaN (structure by analogy)", "solid AlN from the Materials Project"]}, "unpaired_electrons": {"+1": 1, "0": 0}, "capture_of_a_carrier": {"charge_before": 1, "captures": "electron", "zero_phonon_line_eV": 4.33, "relaxation_energy_eV": 0.66, "mean_phonon_energy_meV": 68, "huang_rhys_factor": 9.8, "classical_barrier_to_nonradiative_capture_eV": 5.06, "emission_peak_if_radiative_eV": 3.66, "emission_width_at_300_K_eV": 0.54}}, "bader_charges": {"method": "Bader's partition of r²SCAN's density in our DFT code, on VASP's structures and spins, in units of e. They are usually much smaller than formal charges.", "by_the_cell's_charge": {"0": {"guest": 1.81, "atom_that_it_replaces": 2.5, "nearest_neighbours": [{"element": "N", "count": 4, "mean_charge": -2.28, "in_the_perfect_crystal": -2.45}]}}}, "second_code": {"method": "Our DFT code repeated the stable states in r²SCAN as single points on VASP's structures and spins, with its own PAW files and its own energies of the elements. It then searched each for a lower electronic state, with the spin free and the atoms held. The structures, the band edges, any change in a larger supercell and any hydrogen-like estimate are taken from the first calculation, so those aren't checked. For a localised carrier only the closed shell at its structure was repeated, since its energy is taken from that.", "levels_above_valence_band": {"(+1/0)": {"VASP_eV": 0.9, "dft_eV": 0.89, "difference_as_percent_of_the_gap": -0.2}}, "formation_energy_from_the_elements_in_mid_gap": {"VASP_eV": 3.26, "dft_eV": 3.29, "difference_as_percent": 0.7}, "search_by_charge": {"0": "It found no state more than 0.05 eV lower."}}}, "HSE06": {"method": {"name": "HSE06 supercell at one k-point, with the atoms relaxed from where r²SCAN left them after a search in PBEsol, and corrected for its size, with r²SCAN's changes of energy in a larger supercell of 128 atoms", "program": "Our DFT code, after the semilocal runs in VASP 6.6.1, with our own scripts for the search, the relaxations and the size correction", "known_error": "As it's run here, against 18 measured levels of s and p elements on a site (13 in Si or Ge), this method was 0.08 eV off on average, or 9% of the gap (36% at worst), and mostly too high, where guessing mid-gap is 32% off. That passed our mark. The tests of the method as it's run here weren't blind: the calculation, and our rules for which values count, were refined after results on those cases had been seen, though nothing was fitted to them. It usually binds a localised hole less deeply than the study in r²SCAN does."}, "values": {"host_band_gap_eV": 5.23, "stable_charges": [1, 0], "transition_levels": [{"charges": "+1/0", "above_valence_band_eV": 0.59, "below_conduction_band_eV": 4.64}], "capture_of_a_carrier": {"charge_before": 1, "captures": "electron", "zero_phonon_line_eV": 4.64, "relaxation_energy_eV": 0.72, "mean_phonon_energy_meV": 68, "huang_rhys_factor": 10.6, "classical_barrier_to_nonradiative_capture_eV": 5.33, "emission_peak_if_radiative_eV": 3.92, "emission_width_at_300_K_eV": 0.56}}}, "DD-RSH-CAM": {"method": {"name": "DD-RSH-CAM supercell at one k-point, with the atoms relaxed from where r²SCAN left them after a search in PBEsol, and corrected for its size, with r²SCAN's changes of energy in a larger supercell of 128 atoms", "program": "Our DFT code, after the semilocal runs in VASP 6.6.1, with our own scripts for the search, the relaxations and the size correction", "known_error": "As it's run here, against 16 measured levels of s and p elements on a site (13 in Si or Ge), this method was 0.10 eV off on average, or 10% of the gap (42% at worst), and mostly too high, where guessing mid-gap is 31% off. That passed our mark. It gave no value for 2 more. The tests of the method as it's run here weren't blind: the calculation, and our rules for which values count, were refined after results on those cases had been seen, though nothing was fitted to them. Localised holes have come out over 1 eV too deep, which for Li in MgO is over 150% of the measured depth."}, "values": {"host_band_gap_eV": 5.99, "stable_charges": [2, 1, 0], "transition_levels": [{"charges": "+2/+1", "above_valence_band_eV": 0.32, "below_conduction_band_eV": 5.67}, {"charges": "+1/0", "above_valence_band_eV": 1.19, "below_conduction_band_eV": 4.8}], "capture_of_a_carrier": {"charge_before": 1, "captures": "electron", "zero_phonon_line_eV": 4.8, "relaxation_energy_eV": 0.79, "mean_phonon_energy_meV": 69, "huang_rhys_factor": 11.4, "classical_barrier_to_nonradiative_capture_eV": 5.09, "emission_peak_if_radiative_eV": 4.01, "emission_width_at_300_K_eV": 0.59}}}}, "agreement": "The functionals r²SCAN, HSE06 and DD-RSH-CAM agree that this defect can turn positive (a donor level), but not on its charges: in r²SCAN and HSE06 it is stable at a charge of +1 and 0; in DD-RSH-CAM at +2, +1 and 0. A level counts here however deep it is, and needn't dope the crystal. The one level that can be compared is (+1/0): r²SCAN, HSE06 and DD-RSH-CAM put it 17%, 11% and 20% of the way up their gaps, and differ by 9% of the gap. These results aren't independent: the hybrids start from r²SCAN's structures and spins, or from each other's, and try no other charge, and r²SCAN takes HSE06's band edges.", "formation_energy_from_the_elements_in_mid_gap": {"about": "The guest comes from its element at 0 K, and any atom that it replaces returns to its own, so no compound limits their chemical potentials. The Fermi level is in the middle of HSE06's gap, and each method has its own lowest charge there. The elements have r²SCAN's structures and magnetic orders in each method, but for weak moments and moves worth under 0.05 eV, and any change that r²SCAN found in a larger supercell is added in each. Unless it's noted otherwise, the r²SCAN and rev-vdW-DF2 values are VASP's, shifted by our DFT code's difference from it on single points in r²SCAN. The HSE06 value comes from the same code and supercells as its levels, with no dispersion forces. The rev-vdW-DF2 value comes from single points in VASP on r²SCAN's structures and spins, at each charge within 0.5 eV of the lowest in r²SCAN. HSE06's and rev-vdW-DF2's formation energies haven't been checked against measurements. HSE06's value rests on elemental La, and a hybrid is poorly suited to a metal with partly filled d bands.", "r²SCAN": {"program": "VASP, shifted towards our DFT code", "charge": 0, "energy_eV": 3.29}, "HSE06": {"program": "our DFT code", "charge": 0, "energy_eV": 3.19, "by_charge_with_fermi_level_at_valence_band_top_eV": {"+1": 2.6, "0": 3.19}}, "rev-vdW-DF2": {"program": "VASP, shifted towards our DFT code", "charge": 0, "energy_eV": 3.36}, "agreement": {"on_the_sign": "they agree", "spread_eV": 0.17, "spread_as_percent_of_the_mean_size": 5}}, "explaining_quantities": {"about": "These are for the first supercell, and the charges that came out stable, except those whose energy is only an estimate. Each functional relaxes from the last one's structure, and stops once it's predicted to gain under 8 meV more (16 in r²SCAN, after its first step), so distances may be a few hundredths of an Å off its own minimum, or still the last one's. One k-point can split bonds that should be equal, by as much as 6% for a soft centre in a narrow gap, and so a splitting of that size doesn't show a real distortion. A guest's move off its site may be false too. Orbitals are Kohn–Sham ones at the supercell's one k-point, which misses the band edges, and count from that functional's own valence-band top with no correction for the cell's charge, so they aren't transition levels. The nearest atoms needn't all be bonded.", "host_band_edges_on_r²SCAN's_structure_with_the_mean_potentials_aligned": {"r²SCAN": {"valence_band_top_eV": 0.0, "conduction_band_bottom_eV": 4.48}, "HSE06": {"valence_band_top_eV": -0.63, "conduction_band_bottom_eV": 4.59}}, "host_static_permittivity_in_r²SCAN_principal_values": [8.0, 8.0, 9.3], "r²SCAN": {"moments_and_shares": "within VASP's atomic spheres", "nearest_atoms_of_the_replaced_atom_Å": {"N": [1.89, 1.89, 1.89, 1.91]}, "by_charge": {"+1": {"nearest_atoms_Å": {"N": [2.25, 2.25, 2.27, 2.32]}, "guest_off_its_site_Å": 0.18, "largest_move_of_a_host_atom_Å": 0.56, "percent_of_the_trapped_carrier_on_the_guest": 19}, "0": {"nearest_atoms_Å": {"N": [2.28, 2.28, 2.28, 2.34]}, "guest_off_its_site_Å": 0.01, "largest_move_of_a_host_atom_Å": 0.45, "the_cell's_moment_μB": 0, "highest_filled_orbital": {"eV": 0.18, "percent_on_the_guest": 15}, "lowest_empty_orbital": {"eV": 5.1, "percent_on_the_guest": 48}}}}, "HSE06": {"moments_and_shares": "Hirshfeld's and Voronoi's, in our DFT code", "nearest_atoms_of_the_replaced_atom_Å": {"N": [1.89, 1.89, 1.89, 1.91]}, "by_charge": {"+1": {"nearest_atoms_Å": {"N": [2.25, 2.25, 2.29, 2.32]}, "guest_off_its_site_Å": 0.16, "largest_move_of_a_host_atom_Å": 0.57, "the_cell's_moment_μB": 1, "moment_on_the_guest_μB": 0.1, "highest_filled_orbital": {"eV": -0.07, "percent_on_the_guest": 6}, "lowest_empty_orbital": {"eV": 1.49, "percent_on_the_guest": 11}}, "0": {"nearest_atoms_Å": {"N": [2.26, 2.27, 2.27, 2.32]}, "guest_off_its_site_Å": 0.01, "largest_move_of_a_host_atom_Å": 0.43, "the_cell's_moment_μB": 0, "highest_filled_orbital": {"eV": 0.11, "percent_on_the_guest": 8}, "lowest_empty_orbital": {"eV": 6.01, "percent_on_the_guest": 11}}}}, "DD-RSH-CAM": {"moments_and_shares": "Hirshfeld's and Voronoi's, in our DFT code", "nearest_atoms_of_the_replaced_atom_Å": {"N": [1.89, 1.89, 1.89, 1.91]}, "by_charge": {"+2": {"nearest_atoms_Å": {"N": [2.22, 2.22, 2.28, 2.37]}, "guest_off_its_site_Å": 0.14, "largest_move_of_a_host_atom_Å": 0.53, "the_cell's_moment_μB": 0, "highest_filled_orbital": {"eV": -0.24, "percent_on_the_guest": 4}, "lowest_empty_orbital": {"eV": 2.41, "percent_on_the_guest": 10}}, "+1": {"nearest_atoms_Å": {"N": [2.25, 2.25, 2.31, 2.32]}, "guest_off_its_site_Å": 0.15, "largest_move_of_a_host_atom_Å": 0.57, "the_cell's_moment_μB": 1, "moment_on_the_guest_μB": 0.1, "highest_filled_orbital": {"eV": -0.09, "percent_on_the_guest": 6}, "lowest_empty_orbital": {"eV": 2.75, "percent_on_the_guest": 12}}, "0": {"nearest_atoms_Å": {"N": [2.26, 2.27, 2.27, 2.33]}, "guest_off_its_site_Å": 0.01, "largest_move_of_a_host_atom_Å": 0.43, "the_cell's_moment_μB": 0, "highest_filled_orbital": {"eV": 0.08, "percent_on_the_guest": 8}, "lowest_empty_orbital": {"eV": 6.91, "percent_on_the_guest": 6}}}}}, "structure": {"host": {"relaxed_in": "r²SCAN", "relaxed_by": "our DFT code", "cell": {"a": 10.019, "b": 6.231, "c": 7.364, "beta": 132.87}, "sites": [["Ga", "2a", 0, 0, 0], ["Al", "2a", 0.0854, 0, 0.6667], ["Al", "2a", 0.5012, 0, 0.0005], ["Al", "2a", 0.5827, 0, 0.666], ["Al", "4b", 0.2511, 0.2502, 0.5008], ["Al", "4b", 0.3348, 0.2494, 0.1681], ["N", "2a", 0.3109, 0, 0.0007], ["N", "2a", 0.3929, 0, 0.6667], ["N", "2a", 0.8052, 0, 1], ["N", "2a", 0.8928, 0, 0.6602], ["N", "4b", 0.0613, 0.2506, 0.5008], ["N", "4b", 0.1471, 0.2548, 0.1709]], "starting_structure": "an ordered model of a disordered alloy, made by putting other elements into a structure from the Materials Project or the Crystallography Open Database and relaxing it with the learned potential PET-OMat"}, "defect_in_r²SCAN": {"supercell_vectors_Å": [[-5.009, -6.231, -5.396], [5.009, -6.231, 5.396], [-5.01, -6.231, 5.398]], "the_16_nearest_atoms_from_the_guest_by_charge_Å": {"+1": [["N", 0.65, -1.78, -1.2], ["N", 0.65, 1.79, -1.2], ["N", 0.67, 0.0, 2.17], ["N", -2.32, 0.0, -0.15], ["N", 2.98, 0.0, -0.19], ["Ga", 2.62, 0.0, 1.72], ["Al", -0.08, -1.65, 2.69], ["Al", -0.08, 1.66, 2.69], ["Al", -2.69, 0.0, 1.68], ["Al", 2.51, -1.62, -1.11], ["Al", 2.5, 1.62, -1.1], ["Al", -0.04, -3.18, -0.19], ["Al", -0.04, 3.18, -0.19], ["Al", -2.66, -1.58, -1.08], ["Al", -2.66, 1.58, -1.08], ["Al", -0.06, -1.6, -2.9]], "0": [["N", 0.69, 0.0, 2.17], ["N", 0.76, -1.86, -1.08], ["N", 0.76, 1.86, -1.08], ["N", -2.34, 0.0, 0.01], ["N", 3.07, 0.0, -0.05], ["Ga", 2.58, 0.0, 1.87], ["Al", 0.05, -3.19, -0.03], ["Al", 0.05, 3.19, -0.03], ["Al", -2.61, -1.59, -0.92], ["Al", -2.62, 1.59, -0.92], ["Al", -2.61, 0.0, 1.85], ["Al", 0.03, -1.63, -2.75], ["Al", 0.03, 1.63, -2.75], ["Al", 2.59, -1.62, -0.94], ["Al", 2.59, 1.63, -0.94], ["Al", 0.03, -1.58, 2.81]]}}}, "notes": {"on all the methods": ["Charges from +2 to −4 were calculated, in a supercell of 64 atoms whose images lie 9.6 Å apart. There, at one mean-value k-point, away from Γ, VASP relaxed 153 defect structures with PBEsol, and then, with r²SCAN, the best at each charge that the defect held. A relaxation stops, often at its first step in the second functional, once it is predicted to gain under 4 meV more in the first or 8 meV in the second (16 after its first step), and that gain is counted. One that runs out of steps may have up to 50 meV left. The size correction (after Kumagai and Oba) uses a static permittivity of 8.0 to 9.3 by axis. Of the structures in PBEsol, 24 began from random distortions on the reported site, at charges of +2, +1, 0 and −1. Where PBEsol left other forms near the best there, the lowest few were relaxed in r²SCAN too. Last, one in PBEsol began from the best structure of a nearby charge. That stage found no clearly lower state that is counted. Each of three sites of Al had its own search through the charges. The numbers here are for the site Al3, on which the defect costs least in r²SCAN, to within 0.1 eV, in mid-gap. Of the five sites that Al has, only three were calculated.", "The levels on the other sites are only for information, and are from r²SCAN's energies in the first supercell, counted from HSE06's valence-band top. On Al5 it costs 0.02 eV more in mid-gap, and has (+2/+1) unsettled at 0.06 eV; (+1/0) at 0.81 eV, though not all of that is settled. On Al4 it costs 0.14 eV more in mid-gap, and has (+1/0) at 0.83 eV.", "An electron that might trap itself beside it wasn't sought.", "Only the nearest neighbours are listed, so longer bonds may be left out.", "An element's sites are numbered in the order in which the structure lists them.", "Every value leaves out spin–orbit coupling, which in r²SCAN hardly changes the host's gap.", "The host was relaxed with its symmetry kept. On a coarser k-mesh that both codes took, VASP's gap with the supercell's PAW files differs from our DFT code's in HSE06 by −0.008 eV (−0.2%), and in DD-RSH-CAM by −0.045 eV (−0.7%). The conduction-band bottom is set by our DFT code's gap, so depths below it from VASP's cells would change by as much against VASP's own.", "DD-RSH-CAM's share of exact exchange comes from the electronic permittivity in r²SCAN, and wasn't made self-consistent. Fitted to the screening in the random-phase approximation on r²SCAN's bands, its inverse range is 1.44 Å⁻¹.", "The search can still miss a lower structure. In 91 settled defects of a random sample, twelve further random starting structures at each charge that they held lowered the least energy at some Fermi level by over 0.1 eV in 11, in r²SCAN's first supercell. The median of those falls was 0.4 eV (17% of the gap), and the largest 1.9 eV. Counting unstable charges too, 27 of 424 states fell by over 0.1 eV. This record's values include no such further random structures.", "To scale any error here, 0.1 eV is 1.9% of this crystal's gap in HSE06. The tests and other runs of ours that the methods' notes cite mostly used earlier builds of the programs."], "on r²SCAN": ["Aligned by the mean electrostatic potential, HSE06's valence-band top lies 0.63 eV below r²SCAN's, and its conduction-band bottom 0.11 eV above r²SCAN's, whose gap is 4.48 eV with the supercell's settings. Unless it is said below, a deep level stays put while those edges move, so its depth changes by that edge's shift.", "With r²SCAN, VASP also relaxed the states that are stable or nearly so in a larger supercell, of 128 atoms whose images lie 11.8 Å apart, and corrected them likewise. That changed their energies by +0.10 eV at +2, +0.08 eV at +1, +0.03 eV at +1 with the hole trapped and +0.12 eV at 0. The results include those changes, while the structures and the relaxation that follows a capture are the first cell's. Any other charge takes the change of the nearest one that was repeated without a trapped carrier. Counting from the valence-band top, the first cell alone gave (+1/0) at 0.82 eV. A still larger cell might move the formation energy by up to as much again, either way.", "At the level (+1/0) the hole is localised on a single N (one with 2 Al, 1 Ga and 1 La neighbours). Its energy is taken from the orbital that it empties, in the distorted cell with that orbital filled, since r²SCAN would spread it out, and moves with the valence-band top from r²SCAN to HSE06. No negative state was found to be stable in the gap (though the crossing (0/−1) lies only 0.48 eV inside the conduction band).", "At a charge of 0, it has 4 N at 2.28 to 2.34 Å, where Al had 4 N at 1.89 Å. At a charge of +1 the defect has the localised hole. 53% of its orbital is on one N, with 19% on one La nearby. The N's 2 bonds to Al, of 1.83 Å, lengthen by 0.06 Å, its bond to Ga, of 1.91 Å, lengthens by 0.08 Å, and its bond to La, of 2.28 Å, hardly changes.", "These energies put the crystal 2 meV per atom above its competing phases of other formulas, which is within the functional's error, so it is taken as level with them, which narrows the chemical potentials' range or fixes them.", "At a charge of +1 the defect can capture an electron from the conduction-band bottom, which frees 4.33 eV. The atoms then move, by 2.4 amu^½ Å in mass-weighted distance, and give 0.66 eV to phonons, so the emission peaks at 3.66 eV. Of that relaxation, 0.23 eV is the correction for the cell's size, mostly for the ions' polarisation beyond it. The motion and its forces are only those within the cell. By the forces that set off that motion, the phonons' mean energy is 68 meV, and so the Huang–Rhys factor is 9.8. That makes the band 0.50 eV wide at half its height in the cold, and 0.54 eV at 300 K. The two states' parabolas cross 5.1 eV up, which is the classical barrier to capture without light. Any error in HSE06's gap passes into these energies. Stiff modes rule the phonons' mean energy, so the Huang–Rhys factor is a lower bound. In our tests of an earlier version of this method in GaN, emission peaks were 0.15 to 0.9 eV too low, or 4 to 26% of its gap.", "Where La has a partly filled d or f shell, its levels are less sure, since r²SCAN misplaces such a shell.", "These numbers aren't settled, and are only for information. With the Fermi level at the valence-band top, the formation energy came out at 2.50 eV at a charge of +2.", "With the Fermi level at the valence-band top, the formation energy is 14.82 eV at a charge of −2, 21.23 eV at −3 and 27.89 eV at −4. By these runs those charges are never stable, and in a larger cell the defect may not keep them.", "N₂ is taken as no richer than at 1000 K and 1 bar, and all else is at 0 K.", "The supercell's shape and volume were held, and the strain around this La reaches its images, so the formation energies may be too high or too low.", "HSE06 often makes so wide a gap too narrow, by a few tenths of an eV or, in the widest, by over 2 eV, so levels may lie further from one edge or both than is given, and one just inside the true gap may be missed. The edges' error also passes into the formation energies of charged states, and of those with a shallow or localised carrier.", "The chemical potentials rest on energies at 0 K in r²SCAN, by our DFT code, of the elements, the host and any competing phases, each relaxed within its symmetry and searched for lower magnetic states in small cells. Those phases were picked from lists of known and predicted crystals by earlier calculations and learned potentials' estimates, so one may have been missed. Unmeasured cells that seem to be only the host with a little of the guest weren't counted.", "The potentials depend on a compound of which our lists have no measured structure. If it isn't really so stable, the defect would usually cost less."], "on HSE06": ["Our DFT code then relaxed the perfect cell and eight of the defect's structures in HSE06, on the same lattice. The perfect cell's atoms moved by up to 0.01 Å, which gained 0.01 eV, and the defect's structures were given the same moves beforehand. The valence-band top and the gap of 5.23 eV are HSE06's by our DFT code for the crystal's own cell, whose atoms were relaxed likewise, but on a k-mesh and with its symmetry kept. That hardly changed the gap.", "At each structure's end our DFT code searched for a lower electronic state, with the net spin free. The atoms were held in that search, so it can miss a state that is lower only once they have moved. At a charge of +2 the state that counts is that search's, with opposed moments and no net spin, and lies 0.50 eV below the state with no net spin from which the search began, which is part of its gain on relaxing.", "With r²SCAN, VASP also relaxed the states that are stable or nearly so in a larger supercell, of 128 atoms whose images lie 11.8 Å apart, and corrected them likewise. That changed their energies by +0.10 eV at +2, +0.03 eV at +1 and +0.12 eV at 0. HSE06 wasn't run in that cell, and its energies at those charges are given the same changes. Any other charge takes the change of the nearest one that was repeated without a trapped carrier. Where its own hole is spread and not trapped, that state takes the change of the one without it.", "As the Fermi level rises through the gap, the defect's charge goes from +1 to 0. (+1/0) lies 0.59 eV above the valence-band top and 4.64 eV below the conduction-band bottom. No negative state was found to be stable in the gap (though the crossing (0/−1) lies only 0.47 eV inside the conduction band).", "Counting from the valence-band top, the study from r²SCAN's energies, in the same gap, has (+1/0) at 0.90 eV. That study's energy at a charge of +1 isn't plain r²SCAN's, whose self-interaction tends to spread a carrier. The trapped hole's energy is taken from its orbital, as calculated in the same structure without that carrier.", "At a charge of 0, it has 4 N at 2.26 to 2.32 Å, where Al had 4 N at 1.90 Å. At a charge of +1, with one unpaired electron and 61% of the atoms' spin on one N, it has 4 N at 2.25 to 2.32 Å, where Al had 4 N at 1.90 Å.", "The defect's own relaxation in HSE06 gained 0.53 eV at +2, 0.01 eV at +1, 0.02 eV at 0, 0.01 eV at −1, 0.03 eV at −2, 0.02 eV at −3 and 0.02 eV at −4. With self-interaction taken out, the study in r²SCAN traps a hole 0.90 eV from the valence-band top, at a charge of +1. Methods can differ by half an eV or more on such a carrier, even on one structure.", "At a charge of +1 the defect can capture an electron from the conduction-band bottom, which frees 4.64 eV. The atoms then move, by 2.4 amu^½ Å in mass-weighted distance, and give 0.72 eV to phonons, so the emission peaks at 3.92 eV. Of that relaxation, 0.21 eV is the correction for the cell's size, mostly for the ions' polarisation beyond it. The motion and its forces are only those within the cell. By the forces that set off that motion, the phonons' mean energy is 68 meV, and so the Huang–Rhys factor is 11. That makes the band 0.52 eV wide at half its height in the cold, and 0.56 eV at 300 K. The two states' parabolas cross 5.3 eV up, which is the classical barrier to capture without light. Any error in HSE06's gap passes into these energies. Stiff modes rule the phonons' mean energy, so the Huang–Rhys factor is a lower bound. This hybrid's light, as it's calculated here, wasn't checked against measurement.", "Where La has a partly filled d or f shell, its levels are less sure, since its starting structures and spins come from semilocal functionals, and a hybrid too can misplace such a shell.", "HSE06 often makes so wide a gap too narrow, by a few tenths of an eV or, in the widest, by over 2 eV, so levels may lie further from one edge or both than is given, and one just inside the true gap may be missed.", "The search can miss holes that are trapped on separate anions, and the hybrid was given a further start for them only where its notes say so, on one choice of atoms. So a state with several holes may lie lower than any here, by some tenths of an eV or more, which would move or add levels on the valence band's side."], "on DD-RSH-CAM": ["Our DFT code then relaxed the perfect cell and nine of the defect's structures in DD-RSH-CAM, on the same lattice. The perfect cell's atoms moved by up to 0.01 Å, which gained 0.00 eV, and the defect's structures were given the same moves beforehand. The valence-band top and the gap of 5.99 eV are DD-RSH-CAM's by our DFT code for the crystal's own cell, whose atoms were relaxed likewise, but on a k-mesh and with its symmetry kept. That hardly changed the gap. DD-RSH-CAM's share of exact exchange falls from 100% at short range to 23% at long range, which is the inverse of the crystal's electronic permittivity, and is half way between at 0.3 Å.", "At each structure's end our DFT code searched for a lower electronic state, with the net spin free. The atoms were held in that search, so it can miss a state that is lower only once they have moved. At a charge of +2 the state that counts is that search's, with opposed moments and no net spin, and lies 1.03 eV below the state with no net spin from which the search began, which is part of its gain on relaxing.", "With r²SCAN, VASP also relaxed the states that are stable or nearly so in a larger supercell, of 128 atoms whose images lie 11.8 Å apart, and corrected them likewise. That changed their energies by +0.10 eV at +2, +0.03 eV at +1 and +0.12 eV at 0. DD-RSH-CAM wasn't run in that cell, and its energies at those charges are given the same changes. Any other charge takes the change of the nearest one that was repeated without a trapped carrier. Where its own hole is spread and not trapped, that state takes the change of the one without it.", "As the Fermi level rises through the gap, the defect's charge goes from +2 to +1, then 0. (+2/+1) lies 0.32 eV above the valence-band top and 5.67 eV below the conduction-band bottom. (+1/0) lies 1.19 eV above the valence-band top and 4.80 eV below the conduction-band bottom. No negative state was found to be stable in the gap (though the crossing (0/−1) lies only 0.31 eV inside the conduction band).", "Counting from the valence-band top, the study from r²SCAN's energies, in HSE06's gap of 5.2 eV, has (+1/0) at 0.90 eV. That puts (+1/0) 4.33 eV below HSE06's conduction-band bottom. That study's energy at a charge of +1 isn't plain r²SCAN's, whose self-interaction tends to spread a carrier. The trapped hole's energy is taken from its orbital, as calculated in the same structure without that carrier.", "At a charge of 0, it has 4 N at 2.26 to 2.33 Å, where Al had 4 N at 1.90 Å. At a charge of +1, with one unpaired electron and 67% of the atoms' spin on one N, it has 4 N at 2.25 to 2.32 Å, where Al had 4 N at 1.90 Å. At a charge of +2, it has 4 N at 2.22 to 2.37 Å, where Al had 4 N at 1.90 Å.", "The defect's own relaxation in DD-RSH-CAM gained 1.06 eV at +2, 0.03 eV at +1, 0.02 eV at 0, 0.02 eV at −1, 0.03 eV at −2, 0.04 eV at −3 and 0.03 eV at −4. With self-interaction taken out, the study in r²SCAN traps a hole 0.90 eV from the valence-band top, at a charge of +1. Methods can differ by half an eV or more on such a carrier, even on one structure.", "At a charge of +1 the defect can capture an electron from the conduction-band bottom, which frees 4.80 eV. The atoms then move, by 2.3 amu^½ Å in mass-weighted distance, and give 0.79 eV to phonons, so the emission peaks at 4.01 eV. Of that relaxation, 0.21 eV is the correction for the cell's size, mostly for the ions' polarisation beyond it. The motion and its forces are only those within the cell. By the forces that set off that motion, the phonons' mean energy is 69 meV, and so the Huang–Rhys factor is 11. That makes the band 0.55 eV wide at half its height in the cold, and 0.59 eV at 300 K. The two states' parabolas cross 5.1 eV up, which is the classical barrier to capture without light. Any error in DD-RSH-CAM's gap passes into these energies. Stiff modes rule the phonons' mean energy, so the Huang–Rhys factor is a lower bound. This hybrid's light, as it's calculated here, wasn't checked against measurement.", "Where La has a partly filled d or f shell, its levels are less sure, since its starting structures and spins come from semilocal functionals, and a hybrid too can misplace such a shell.", "The search can miss holes that are trapped on separate anions, and the hybrid was given a further start for them only where its notes say so, on one choice of atoms. So a state with several holes may lie lower than any here, by some tenths of an eV or more, which would move or add levels on the valence band's side.", "This La has no valence electron left to give once the defect's charge is 0, so at +2 the further holes are on the host's atoms."]}, "run_times": ["HSE06 single point, with a search for lower states, in our DFT code, 2 runs (64 atoms): 48 to 99 s each on 8 vCPUs (AMD EPYC).", "HSE06 relaxation, with a search for lower states, in our DFT code, 9 runs (64 atoms): 53 to 806 s each on 8 vCPUs (AMD EPYC, Intel Xeon).", "HSE06 band edges of the host in our DFT code (16 atoms): 16 s on 16 vCPUs (AMD EPYC).", "HSE06 relaxation of the host's own cell in our DFT code (16 atoms): 155 s on 8 vCPUs (Intel Xeon).", "HSE06 band edges of the host in our DFT code (16 atoms): 84 s on 8 vCPUs (Intel Xeon).", "DD-RSH-CAM single point, with a search for lower states, in our DFT code, 2 runs (64 atoms): 64 to 124 s each on 8 vCPUs (AMD EPYC).", "DD-RSH-CAM relaxation, with a search for lower states, in our DFT code, 10 runs (64 atoms): 70 to 2,171 s each on 8 vCPUs (AMD EPYC, Intel Xeon).", "DD-RSH-CAM band edges of the host in our DFT code (16 atoms): 28 s on 16 vCPUs (AMD EPYC).", "DD-RSH-CAM relaxation of the host's own cell in our DFT code (16 atoms): 94 s on 8 vCPUs (AMD EPYC).", "DD-RSH-CAM band edges of the host in our DFT code (16 atoms): 79 s on 8 vCPUs (AMD EPYC).", "HSE06 single point of a reference in our DFT code, 2 runs (1 to 4 atoms): 12 to 67 s each on 8 vCPUs (AMD EPYC).", "r²SCAN single point, with a search for lower states, in our DFT code, 3 runs (64 atoms): 20 to 52 s each on 8 vCPUs (AMD EPYC, Intel Xeon).", "r²SCAN single point of a reference in our DFT code, 2 runs (1 to 4 atoms): 3 to 13 s each on 8 vCPUs (AMD EPYC, Intel Xeon)."]}